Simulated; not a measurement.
{"formula": "Bi3O2(PO4)2", "space_group": "P-1", "property": "band gap", "method": {"name": "HSE06, without phonons or spin–orbit coupling, but for the values that name the coupling", "program": "dft", "known_error": "We have no test on such magnets, and in our tests on 44 magnetic insulators of 3d metals HSE06 missed the measured gap by 0.7 eV on average."}, "notes": ["Whether the gap is direct is judged in the zone of the magnetic cell, which is twice as large as the crystal's primitive cell and folds its bands.", "That is with the moments along c, and is only an estimate, since a magnet's band edges may be other states in the two methods.", "The remaining notes are on the crystal's structure and ground state.", "r²SCAN can choose the wrong magnetic order, or give one to a crystal that really has none."], "caution": "The crystal's structure or ground state is in some doubt; see the notes after the results.", "values": {"band_gap_eV": 1.06, "gap_type": "indirect, but nearly direct", "least_direct_gap_eV": 1.08, "band_gap_with_spin_orbit_eV": 1.05, "sizes_of_the_largest_moments_within_atomic_spheres_μB": {"O": 0.35}}, "structure": {"cell": {"a": 6.863, "b": 7.075, "c": 9.209, "alpha": 111.94, "beta": 106.88, "gamma": 90.74}, "sites": [["Bi", "2i", 0.1959, 0.3282, 0.4036], ["Bi", "2i", 0.2293, 0.105, 0.977], ["Bi", "2i", 0.2745, 0.7271, 0.1978], ["P", "2i", 0.2313, 0.4663, 0.7944], ["P", "2i", 0.3154, 0.8647, 0.5991], ["O", "2i", 0.0697, 0.4855, 0.6448], ["O", "2i", 0.1004, 0.9618, 0.1248], ["O", "2i", 0.1224, 0.3389, 0.8597], ["O", "2i", 0.134, 0.8832, 0.6657], ["O", "2i", 0.2134, 0.3831, 0.184], ["O", "2i", 0.2708, 0.9312, 0.4514], ["O", "2i", 0.3256, 0.6755, 0.9392], ["O", "2i", 0.3771, 0.6467, 0.5396], ["O", "2i", 0.3928, 0.3568, 0.7221], ["O", "2i", 0.504, -0.002, 0.746]], "relaxed_in": "r²SCAN", "starting_structure": "a calculated one from the Materials Project"}, "ground_state": {"method": "r²SCAN", "program": "dft", "energy_above_hull_meV_per_atom": 55, "band_gap_eV": 0.36, "band_gap_with_spin_orbit_eV": 0.35, "magnetic_order": "antiferromagnetic"}, "notes_on_the_results": {"notes": ["The gap with spin–orbit coupling is HSE06's, less the 0.01 eV that the coupling takes from the gap in r²SCAN on this structure.", "The coupling changes the ground state's gap by at most a third, and on average narrows its direct gaps by under a third of the least one, so the bands are taken not to be inverted by it.", "The remaining notes are on the crystal's structure and ground state.", "Learned potentials relaxed some other structures of this formula and put them higher, and DFT didn't calculate them, so one may still be lower.", "The ground state's band edges weren't searched for again with spin–orbit coupling, so its gap with that may be too wide.", "By the formula's charges, its Bi has a partly filled s shell, so in the real crystal those ions may split into two valences, and have no moments. In our tests the lowest forms of BaBiO₃, SrBiO₃ and BiO₂ had two Bi sites and no moments."]}, "run_times": {"this_property": ["HSE06 single point with band energies (60 atoms, 8 k-points, bands at 7 k-points, spin-polarised): 74 s on 32 vCPUs (AMD EPYC)."]}}